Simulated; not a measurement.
{"formula": "Mn4SiO7", "space_group": "P6_3", "property": "lattice thermal conductivity", "of": {"temperature_K": 600}, "method": {"name": "the phonons' Boltzmann equation with three-phonon, four-phonon and isotope scattering but none by spins, and wave-like tunnelling between branches, on forces from r²SCAN+U", "program": "The DFT code, phono3py 4.13 and FourPhonon 1.3, with our own scripts for the force constants", "known_error": "In our test of r²SCAN near 300 K on 7 crystals with such strongly damped phonons, it was typically a factor of 1.4 from the measured value, and mostly too low. None of those was a metal or a magnet, or held hydrogen."}, "notes": ["The crystal is taken as perfectly ordered, and any mixing of its elements on one kind of site, as in a solid solution, would usually lower the conductivity, and greatly if their masses differ widely.", "The conductivity is a mean over directions, for the perfect lattice as it is at 0 K, whether or not that survives to this temperature.", "The force constants were fitted to the forces in 58 randomly displaced supercells, with Born charges found by perturbation theory with PBEsol+U, on the crystal as relaxed in that, with a U of 3.9 eV on Mn.", "The forces are those of the antiferromagnetic state that was calculated, at 0 K. Heat that the spins carry is left out, and so is their scattering of phonons. That scattering would lower the lattice's part, above all where the spins are disordered. In our test at 300 K, MnF₂, MnO and MnTe, and NiO and Fe₂O₃ with a U, came out at 0.7 to 1.4 times their measured conductivities, but Cr₂O₃ at 3.4 times.", "The strongest bonds set the cubic forces' share, which says little of a loosely held atom.", "The carriers' medians are weighted by the heat that each mode carries, and that of the free path needn't be the product of the other two. These medians follow whichever modes still carry the heat, so more scattering can raise them.", "Branches are counted from the lowest at each wavevector.", "The phonons' mesh has 225 wavevectors, and a listed mode's share of the heat is that of all its equivalent wavevectors together. The modes nearest Γ also stand for the longer waves that the mesh misses, so their shares, and those of the lowest frequencies, depend on the mesh.", "Tunnelling between branches is in the conductivity, and is left out of the shares of the heat and of the medians.", "An element's sites are numbered in the order in which the structure lists them.", "The heat capacity and the diffusivity too are the vibrations' alone.", "Wavevectors q are in the reciprocal axes of the conventional cell.", "The remaining notes are on the crystal's structure and ground state.", "In our tests on oxides, the gap in r²SCAN with a U missed measured ones by 0.5 eV on average, and was about as often too wide as too narrow.", "r²SCAN+U can choose the wrong magnetic order, or give one to a crystal that really has none."], "caution": "Some of these results are doubtful; see the notes after them.", "structure": {"cell": {"a": 8.024, "c": 4.876}, "sites": [["Mn", "2a", 0, 0, 0], ["Mn", "6c", 0.113, 0.4077, 0.4913], ["Si", "2b", "1/3", "2/3", 0.9261], ["O", "2b", "1/3", "2/3", 0.2594], ["O", "6c", 0.0505, 0.8461, 0.2506], ["O", "6c", 0.1296, 0.6244, 0.7867]], "relaxed_in": "r²SCAN+U (U = 1.7 eV on Mn)", "starting_structure": "a calculated one from the Materials Project"}, "values": {"conductivity_W_per_m_K": 2.4, "conductivity_by_axis_W_per_m_K": {"a": 1.8, "b": 1.8, "c": 3.6}, "isotopically_pure_conductivity_W_per_m_K": 2.4, "conductivity_in_100_nm_grains_W_per_m_K": 2.1, "conductivity_by_axis_within_one_100_nm_grain_W_per_m_K": {"a": 1.5, "b": 1.5, "c": 3.2}, "frequency_below_which_heat_is_carried_in_100_nm_grains_cm-1": {"50%": 81, "90%": 298}, "percent_of_heat_by_the_lowest_three_branches_in_100_nm_grains": 66, "lattice_thermal_diffusivity_mm2_per_s": 0.71, "isochoric_heat_capacity_MJ_per_m3_K": 3.35, "heat_carriers": {"median_free_path_nm": 9.4, "median_speed_km_per_s": 3.2, "median_lifetime_ps": 2.3, "percent_of_heat_capacity_that_carries_half_the_heat": 0.57}, "frequency_below_which_heat_is_carried_cm-1": {"50%": 67, "90%": 261}, "percent_of_heat_by_frequency_cm-1": {"0 to 50": 26, "50 to 100": 43, "100 to 150": 11, "150 to 200": 5, "200 to 250": 5, "250 to 300": 2, "300 to 350": 1, "350 to 400": 2, "over 400": 5}, "percent_of_heat_by_branch": {"1": 20, "2": 27, "3": 24, "4": 2, "5": 3, "6": 2, "7 to 72": 22}, "modes_that_carry_the_most_heat": [{"branch": 2, "at": "q = (1/5, 0, 1/9)", "equivalent_wavevectors": 12, "frequency_cm-1": 48, "speed_km_per_s": 3.6, "lifetime_ps": 11, "percent_of_heat": 10.9}, {"branch": 3, "at": "q = (1/5, 0, 0)", "equivalent_wavevectors": 6, "frequency_cm-1": 61, "speed_km_per_s": 6.0, "lifetime_ps": 5.5, "percent_of_heat": 9.2}, {"branch": 3, "at": "q = (1/5, 0, 1/9)", "equivalent_wavevectors": 12, "frequency_cm-1": 81, "speed_km_per_s": 6.3, "lifetime_ps": 2.1, "percent_of_heat": 6.2}, {"branch": 1, "at": "q = (1/5, 0, 0)", "equivalent_wavevectors": 6, "frequency_cm-1": 31, "speed_km_per_s": 3.2, "lifetime_ps": 13, "percent_of_heat": 6.0}, {"branch": 3, "at": "q = (0, 0, 1/9)", "equivalent_wavevectors": 2, "frequency_cm-1": 61, "speed_km_per_s": 7.5, "lifetime_ps": 8.0, "percent_of_heat": 5.7}, {"branch": 1, "at": "q = (1/5, 0, 1/9)", "equivalent_wavevectors": 12, "frequency_cm-1": 41, "speed_km_per_s": 3.2, "lifetime_ps": 4.8, "percent_of_heat": 3.8}, {"branch": 2, "at": "q = (1/5, 0, 0)", "equivalent_wavevectors": 6, "frequency_cm-1": 32, "speed_km_per_s": 3.3, "lifetime_ps": 5.2, "percent_of_heat": 2.7}, {"branch": 2, "at": "q = (1/5, 0, 2/9)", "equivalent_wavevectors": 12, "frequency_cm-1": 66, "speed_km_per_s": 3.3, "lifetime_ps": 3.4, "percent_of_heat": 2.1}], "heat_capacity_weighted_anharmonic_linewidth_percent_of_frequency": 5.7, "cubic_forces_at_classical_thermal_displacements_percent_of_harmonic": 22, "four_phonon_percent_of_heat_carrying_phonons_scattering": 13, "tunnelling_percent_of_conductivity": 29}, "ground_state": {"method": "r²SCAN+U", "program": "dft", "energy_above_hull_meV_per_atom": 44, "magnetic_order": "antiferromagnetic"}, "notes_on_the_results": {"notes": ["The conductivity would be 12% higher without four-phonon scattering, and unchanged in the relaxation-time approximation.", "Our own correction for the longest sound waves, which phono3py's mesh samples poorly, gives 13% of the conductivity.", "The grains' walls are taken to scatter every phonon. The conductivity in grains includes 0.68 W/(m K) of tunnelling, which was calculated again with the walls' scattering added to the modes' widths. The values by axis within one grain include tunnelling.", "Tunnelling isn't calculated again for the mean values without four-phonon scattering and with one isotope of each element, but is held at 0.68 W/(m K).", "By the fitted force constants, the lowest optical mode at Γ is 104 cm⁻¹, moving the atoms mostly along c, with 55% of its kinetic energy on Mn (40% on Mn1 and 15% on Mn2) and 41% on O (33% on O2); and the lowest mode of the waves that double the cell, at M, is 70 cm⁻¹, moving the atoms mostly along c, with 65% of its kinetic energy on Mn (38% on Mn1 and 27% on Mn2) and 33% on O (28% on O2). A mode can be low because its atoms are heavy, so these shares needn't show which atom is held most loosely.", "At 600 K its phonons are strongly damped. Heat then also shifts their frequencies, which is left out, and can change the value by a third or more.", "A separate calculation of its harmonic spectrum, by frozen waves, found no imaginary mode at its own wavevectors."]}, "run_times": {"this_property": ["Drawing of randomly displaced supercells: 3 s on 4 vCPUs (AMD EPYC).", "r²SCAN+U single point, 62 runs (spin-polarised): from 14 s (72 atoms, 2×2×2 k-mesh) to 3.4 min (120 atoms, 8 k-points) on 16 vCPUs, summing to 63 min.", "PBEsol+U single point (24 atoms, 45 k-points, spin-polarised): 46 s on 4 vCPUs (Intel Xeon).", "PBEsol+U single point (24 atoms, 200 k-points, spin-polarised): 46 s on 16 vCPUs (Intel Xeon).", "PBEsol+U relaxation (24 atoms, 45 k-points, spin-polarised, 5 steps): 22 s on 16 vCPUs (Intel Xeon).", "PBEsol+U single point with band energies, 3 runs (24 atoms, 200 k-points, spin-polarised): from 48 s (bands at 70 k-points) to 89 s (bands at 126 k-points) on 16 vCPUs (Intel Xeon), summing to 3.6 min.", "PBEsol+U DFPT permittivity and Born charges with their ground state (24 atoms, 96 k-points, further k-points of its own for the field's response, spin-polarised): 2.4 min on 16 vCPUs (Intel Xeon).", "phono3py and FourPhonon, phonon Boltzmann transport with three-phonon scattering and randomly sampled four-phonon processes, after a fit of force constants to given forces (24 atoms, 225 three-phonon q-points): 3.3 min on 16 vCPUs (AMD EPYC).", "Together these used 20 vCPU-hours."]}}